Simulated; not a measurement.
{"formula": "RbAg3Te2", "space_group": "C2/m", "property": "surface energy and band edges", "of": {"face": "(1 1 1)", "termination": "Ag, with Te at 1.01 Å beneath it as cut"}, "method": {"name": "r²SCAN+rVV10 on a slab, with HSE06 for the band edges that are marked so", "program": "dft", "known_error": "In our tests on ten faces, ionisation energies were on average 0.4 eV off in HSE06 and 0.8 in r²SCAN, and up to 1.1 and 1.7 too low (MgO), and seven faces' affinities 0.3 and 0.4 eV off on average, and up to 0.9 and 1.2; the surface energy is untested."}, "notes": ["The cut isn't flat, but goes round some atoms.", "The slab is bare and stoichiometric. A learned potential (PET-OMat) chose its cut and starting positions, from which r²SCAN+rVV10 relaxed it, with its middle held. A reconstruction may have been missed.", "The values leave out spin–orbit coupling.", "The remaining notes are on the crystal's structure and ground state.", "r²SCAN+rVV10 puts Cu's and Ag's filled d levels too high, so such a compound's gap is typically 0.6 to 1.1 eV too narrow, and can close."], "values": {"surface_energy_J_per_m2": 0.37, "ionisation_energy_eV": 4.26, "electron_affinity_eV": 3.68, "ionisation_energy_hse06_eV": 4.45, "electron_affinity_hse06_eV": 3.49, "gap_at_face_eV": 0.58, "tensile_surface_stress_averaged_over_directions_N_per_m": 0.2, "outer_atoms_move_out_from_slab_middle_A": {"Ag": -0.53}}, "structure": {"cell": {"a": 17.41, "b": 4.559, "c": 9.2, "beta": 112.73}, "sites": [["Rb", "4i", 0.1348, 0, 0.0473], ["Ag", "4i", 0.0613, 0, 0.4134], ["Ag", "4i", 0.3078, 0, 0.5408], ["Ag", "4i", 0.4144, 0, 0.3751], ["Te", "4i", 0.2019, 0, 0.7035], ["Te", "4i", 0.4781, 0, 0.7779]], "relaxed_in": "r²SCAN+rVV10", "starting_structure": "a measured one from the Crystallography Open Database", "slab": {"atoms": 60, "thickness_A": 18.7, "surface_cell": {"a": 9.0, "b": 10.27, "gamma": 102.9}}}, "ground_state": {"method": "r²SCAN+rVV10", "program": "dft", "energy_above_hull_meV_per_atom": 0, "magnetic_order": "none"}, "notes_on_the_results": {"notes": ["The cut breaks 6.7 Ag–Te (2.80 to 3.16 Å) and 6.7 Rb–Te (3.67 to 3.75 Å) bonds per nm², besides 8.9 Ag–Ag (2.92 to 3.34 Å) contacts, for the two new faces together."]}, "run_times": {"this_property": ["The learned potential PET-OMat, first guess at the structure, which DFT may not use (12 atoms): 9 s on 4 vCPUs (AMD EPYC).", "The learned potential PET-OMat, screening and relaxations of candidate slabs, 3 runs (at most 128 atoms): from 71 s (1 face) to 7.1 min (18 faces) on 16 vCPUs, summing to 10 min.", "r²SCAN+rVV10 relaxation in a fixed cell (24 atoms, 15 k-points, cell with vacuum, 7 steps): 90 s on 4 vCPUs (Intel Xeon 6975P-C).", "r²SCAN+rVV10 single point, 3 runs: from 23 s (12 atoms, 108 k-points) to 92 s (24 atoms, 28 k-points, cell with vacuum) on 4 vCPUs, summing to 2.8 min.", "r²SCAN+rVV10 relaxation in a fixed cell, 4 runs (cell with vacuum): from 56 s (60 atoms, 6 k-points, 5 steps) to 3.7 min (96 atoms, 6 k-points, 7 steps) on 16 vCPUs (Intel Xeon), summing to 8.0 min.", "r²SCAN+rVV10 relaxation in a fixed cell (36 atoms, 9 k-points, cell with vacuum, 5 steps): 5 s on one H100 GPU.", "r²SCAN+rVV10 single point, 7 runs: from 18 s (12 atoms, 120 k-points) to 3.6 min (96 atoms, 8 k-points, cell with vacuum) on 16 vCPUs (Intel Xeon), summing to 9.1 min.", "r²SCAN+rVV10 single point, 2 runs (cell with vacuum): 38 s (24 atoms, 8 k-points) and 92 s (36 atoms, 12 k-points) on 4 vCPUs (Intel Xeon).", "r²SCAN+rVV10 single point with band energies, 3 runs (cell with vacuum): from 2.1 min (36 atoms, 28 k-points, bands at 26 k-points) to 5.0 min (96 atoms, 8 k-points, bands at 14 k-points) on 16 vCPUs (Intel Xeon), summing to 9.3 min.", "r²SCAN+rVV10 single point with band energies, 2 runs (12 atoms, bands at 1 k-point): 24 s (48 k-points) and 31 s (80 k-points) on 4 vCPUs (Intel Xeon).", "HSE06 single point with band energies (12 atoms, 48 k-points, bands at 1 k-point): 74 s on 16 vCPUs (Intel Xeon).", "HSE06 single point (12 atoms, 48 k-points): 3.3 min on 16 vCPUs (AMD EPYC).", "HSE06 single point, 3 runs (cell with vacuum): from 95 s (24 atoms, 8 k-points) to 4.8 min (60 atoms, 2 k-points) on 16 vCPUs (Intel Xeon), summing to 9.4 min.", "Together these used 14 vCPU-hours and 5 s of an H100.", "These runs were for 3 cuts of its faces together."]}}